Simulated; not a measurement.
{"formula": "BaCaBi4O8", "space_group": "R3m", "property": "orbital make-up of the electronic states", "method": {"name": "r²SCAN, with Löwdin's projections of the states", "program": "our DFT code", "known_error": "In our tests on 61 crystals, our DFT code and VASP agreed within 0.05 eV on a centre and 1 point on a share nine times in ten, but another choice of orbitals often changes a share by 10 to 60% of itself, and typically moves a centre by 0.1 eV, or by 0.3 for an early metal's d and 0.7 for a metal's p."}, "notes": ["Our DFT code projects the states on free atoms' orbitals, made orthogonal by Löwdin's method, and our own script averages over energy, so counts and shares are approximate.", "A shell's centre is the mean energy of the middle 80% of its filled states, over all its element's atoms, and its marks are the means around their 10% and 90% points. Its count includes its share of the bonds, so a formally empty shell has one too.", "What a shell has below the lowest energy that is counted, as in the 2s bands of N, O and F, is left out, so its count can be short.", "Energies are from the valence-band top, and states are counted down to −12 eV, or −17 for Ba 5p and Bi 6s. A shell may have gaps between its marks, so its centre is a mean and needn't be a level. Weight in a distant band can pull a mark far out, and the centre too.", "The shares of the highest filled and the lowest empty state are means over any states that are degenerate with them. Those within 0.3 eV can differ, since a flatter band nearby can outweigh that state.", "The rest of the states lies in shells that aren't named, such as most elements' outer s, or in no orbital, as between the atoms. Most metals' empty p shells aren't projected on, so their neighbours' counts and shares take in part of that weight.", "The empty d shells of Ba and Ca are projected on for the shares, and not for the counts.", "The d shells of Ba and Ca are wide enough to take in part of the neighbours' states, so their weight in the filled states can be too high.", "These states are calculated without spin–orbit coupling, which would split Ba 5p and Bi 6p.", "The remaining notes are on the crystal's structure and ground state.", "The gap in r²SCAN is typically 20 to 30% too narrow, by our tests.", "With spin–orbit coupling a gap in r²SCAN is usually too narrow, so it needn't be nearer the real one than the gap without."], "values": {"filled_shells": {"Ba 5p": {"electrons_per_atom": 5.8, "centre_eV": -12.0, "lower_mark_eV": -12.1, "upper_mark_eV": -10.9}, "Bi 6s": {"electrons_per_atom": 1.8, "centre_eV": -8.92, "lower_mark_eV": -10.6, "upper_mark_eV": -0.9}, "Bi 6p": {"electrons_per_atom": 1.4, "centre_eV": -4.16, "lower_mark_eV": -5.2, "upper_mark_eV": -2.5}, "O 2p": {"electrons_per_atom": 5.1, "centre_eV": -2.92, "lower_mark_eV": -5.3, "upper_mark_eV": -1.2}}, "shares_within_0.3_eV_of_the_valence_band_top_percent": {"O 2p": 72, "Bi 6s": 19, "Bi 6p": 3, "Ca 3d": 2, "Ba 5d": 1, "the rest": 3}, "shares_within_0.3_eV_of_the_conduction_band_bottom_percent": {"Bi 6p": 68, "O 2p": 11, "Ba 5d": 2, "Bi 6s": 1, "Ca 3d": 1, "the rest": 18}, "shares_of_the_highest_filled_state_percent": {"O 2p": 72, "Bi 6s": 19, "Bi 6p": 3, "Ca 3d": 1, "Ba 5d": 1, "the rest": 3}, "shares_of_the_lowest_empty_state_percent": {"Bi 6p": 71, "O 2p": 7, "Ba 5d": 2, "the rest": 19}}, "structure": {"cell": {"a": 7.097, "c": 17.643}, "sites": [["Ba", "3a", 0, 0, 0], ["Ca", "3a", 0, 0, 0.3725], ["Bi", "3a", 0, 0, 0.7525], ["Bi", "9b", 0.1649, 0.8351, 0.2084], ["O", "3a", 0, 0, 0.1453], ["O", "3a", 0, 0, 0.6288], ["O", "9b", 0.1555, 0.8445, 0.4518], ["O", "9b", 0.191, 0.809, 0.9438]], "relaxed_in": "r²SCAN", "starting_structure": "a calculated one from the Alexandria database"}, "ground_state": {"method": "r²SCAN", "program": "our DFT code", "energy_above_hull_meV_per_atom": 129, "magnetic_order": "none"}, "notes_on_the_results": {"notes": ["The highest energy at which Ba 5p holds most of the states is −11.93 eV, and the next band begins 1.15 eV above that."]}, "run_times": {"this_property": ["Our DFT code, r²SCAN single point with density of states, 2 runs (14 atoms, 5×5×5 k-mesh, 10×10×10 k-mesh for the density of states): 20 to 32 s each on 16 vCPUs (AMD EPYC).", "Of these, the runs added for the analysis of the shells (methods run: r²SCAN) used 5.3 vCPU-minutes.", "Of these, the runs added for the analysis of the band edges (methods run: r²SCAN) used 8.5 vCPU-minutes.", "A calculation may also rest on runs that weren't added for it."]}}